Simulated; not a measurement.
{"formula": "K2SeBr6", "space_group": "P4/mnc", "property": "point defect", "of": {"defect": "V on K's site"}, "method": {"name": "r²SCAN+rVV10 supercell at one k-point, searched from several starting structures in PBEsol, corrected for its size, and set against HSE06's band edges", "program": "VASP 6.6.1, with our DFT code for the band edges and the permittivity, and pydefect 0.10.1 for the correction", "known_error": "Twenty-nine levels of Ti to Cu, nearly all in tetrahedral semiconductors, were 0.2 eV from measured ones on average, but both in gaps of over 3.5 eV were 0.8 too high; formation energies were 0.5 eV off for Schottky and Frenkel pairs, nearly all in halides, and a like calculation of neutral oxygen vacancies was 0.8 eV off."}, "notes": ["Charges from +4 to +2 were calculated, in a supercell of 54 atoms whose images lie 10.1 Å apart. There, at one mean-value k-point, away from Γ, VASP relaxed ten defect structures with PBEsol, and then, with r²SCAN+rVV10, the best at each charge that the defect held. A relaxation stops, often at its first step in the second functional, once it is predicted to gain under 4 meV more in the first or 8 meV in the second, and that gain is counted. One that runs out of steps may have up to 50 meV left. The size correction (after Kumagai and Oba) uses a static permittivity of 7.9 to 10.6 by axis.", "The remaining notes are on the crystal's structure and ground state.", "The gap of a halide in r²SCAN+rVV10 is typically 25 to 35% too narrow, by our tests."], "caution": "Some of these results are doubtful; see the notes after them.", "values": {"stable_charges": null, "transition_levels": null, "formation_energy_with_fermi_level_at_valence_band_top_eV": null, "formation_energy_with_fermi_level_in_mid_gap_eV": null}, "structure": {"cell": {"a": 7.163, "c": 10.763}, "sites": [["K", "4d", 0, 0.5, 0.25], ["Se", "2a", 0, 0, 0], ["Br", "4e", 0, 0, 0.2403], ["Br", "8h", 0.2053, 0.2957, 0]], "relaxed_in": "r²SCAN+rVV10", "starting_structure": "a calculated one from the Materials Cloud three-dimensional crystals database, as copied in the data set Massive Atomic Diversity"}, "ground_state": {"method": "r²SCAN+rVV10", "program": "our DFT code", "energy_above_hull_meV_per_atom": 0, "magnetic_order": "none"}, "notes_on_the_results": {"notes": ["The band edges are HSE06's, by our DFT code, 2.5 eV apart. Aligned by the mean electrostatic potential, HSE06's valence-band top lies 0.24 eV below r²SCAN+rVV10's, and its conduction-band bottom 0.23 eV above r²SCAN+rVV10's, whose gap is 2.01 eV with the supercell's settings. Unless it is said below, a deep level stays put while those edges move, so its depth changes by that edge's shift.", "The defect's levels aren't settled, since at a charge of +4 and +2 the whole cell rearranged. Started from the same rearrangement, the perfect supercell gains nothing that matters in PBEsol, so the rearrangement is the defect's own, and reaches too far for this cell.", "These further numbers aren't settled. States at a charge of +4 and +2 aren't counted, since the whole cell rearranged. If they are counted, then by r²SCAN+rVV10's own states, at +4 and +2, the charge is +2 throughout the gap, and the uncounted state at a charge of +4 misses being stable by 0.08 eV. The formation energy in mid-gap is then 2.69 eV, under the conditions of growth that favour the defect most.", "Another form of this crystal is 2 meV per atom lower, so this one may be unstable to a distortion that this supercell can't hold."]}, "run_times": {"this_property": ["Our DFT code, r²SCAN single point, 2 runs (18 atoms): 12 s (36 k-points) and 15 s (72 k-points) on 4 vCPUs (AMD EPYC).", "Our DFT code, r²SCAN single point with band energies (18 atoms, 36 k-points, bands at 30 k-points): 11 s on 16 vCPUs (AMD EPYC).", "Our DFT code, r²SCAN single point with band energies (18 atoms, 36 k-points, bands at 13 k-points): 17 s on 4 vCPUs (AMD EPYC).", "Our DFT code, HSE06 single point (18 atoms, 32 k-points): 50 s on 32 vCPUs (Intel Xeon).", "Our DFT code, r²SCAN single point with band energies (18 atoms, 32 k-points, bands at 4 k-points): 13 s on 4 vCPUs (Intel Xeon).", "Our DFT code, r²SCAN DFPT Γ-point phonons, permittivity and Born charges with their ground state (18 atoms, 36 k-points, further k-points of its own for the field's response): 88 s on 16 vCPUs (Intel Xeon).", "pydefect, finite-size charge corrections, 8 runs: 2 to 3 s each on 4 vCPUs (AMD EPYC), summing to 18 s.", "Its runs, timed or not, include those on the perfect crystal, and any on an element, but not those behind its hull of competing phases."]}}